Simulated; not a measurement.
{"formula": "BaMgCoF6", "space_group": "C2/c", "property": "magnetic ordering temperature, exchange couplings and magnons", "method": {"name": "r²SCAN+U (U = 2.3 eV on Co) fit to collinear orders' energies, with a classical Monte Carlo", "program": "The DFT code and UppASD 6.0.2", "known_error": "On oxides and fluorides with a U it was mostly too low, and came within a quarter of the measured ordering temperature for 7 of 9 in our first test but only 1 of 11 in a second, where it gave 0.1 to 2 times the measured one, and it was far too high for a ferromagnetic iodide."}, "notes": ["These values belong to the calculated collinear order, which may well not be the real one, and another order would have others.", "The couplings are from the energies of collinear orders, with the relaxed crystal held. 15 runs were made, in cells of up to 36 atoms. The k-meshes have 15 to 30 points.", "The model leaves out anisotropy, which can hold a collinear order against a small gain.", "The Curie–Weiss temperature is much rougher than an ordering temperature, and can have the wrong sign where couplings compete.", "A coupling's neighbours are the number of such pairs that an atom of its first site has, on average.", "With the same couplings, quantum spins S would have mean-field and Curie–Weiss temperatures (S + 1)/S times as large as these classical ones.", "With a U the couplings and magnons may still be too strong. Classical spins order too low, which can hide that in the temperature.", "The remaining notes are on the crystal's structure and ground state.", "The crystal's structure is within 0.1 Å of space group P-31c.", "In our tests on five chlorides and bromides, the gap in r²SCAN with a U was up to 1.5 eV too narrow. We have tested no fluoride, whose gap may be several eV too narrow.", "r²SCAN+U can choose the wrong magnetic order, or give one to a crystal that really has none.", "With a U, an order of the d orbitals can distort a crystal far more than it really does."], "caution": "Some of these results are doubtful; see the notes after them.", "structure": {"cell": {"a": 5.33, "b": 9.277, "c": 11.127, "beta": 90.07}, "sites": [["Ba", "4a", 0, 0, 0], ["Mg", "4e", 0, 0.3344, 0.25], ["Co", "4e", 0, 0.667, 0.25], ["F", "8f", 0.1167, 0.4964, 0.3524], ["F", "8f", 0.1815, 0.1906, 0.3508], ["F", "8f", 0.1936, 0.1864, 0.8503]], "relaxed_in": "r²SCAN+U (U = 2.3 eV on Co)", "starting_structure": "a calculated one from the Alexandria database"}, "values": {"curie_temperature_K": null, "mean_field_temperature_K": null, "curie_weiss_temperature_K": -0.21, "model_keeps_the_order": false, "magnon_bandwidth_meV": null, "mean_spins_with_what_they_induce_μB": {"Co": 3.0}, "chief_couplings": [{"pair": "Co–Co", "distance_Å": 5.33, "neighbours": 2, "J_meV": 0.0}, {"pair": "Co–Co", "distance_Å": 5.35, "neighbours": 4, "J_meV": -0.01}, {"pair": "Co–Co", "distance_Å": 6.36, "neighbours": 6, "J_meV": 0.0}, {"pair": "Co–Co", "distance_Å": 8.3, "neighbours": 2, "J_meV": -0.01}]}, "ground_state": {"method": "r²SCAN+U", "program": "dft", "energy_above_hull_meV_per_atom": 30, "magnetic_order": "ferromagnetic", "kind_of_order_is_decided_in_this_method": false}, "notes_on_the_results": {"notes": ["They are fitted to E = −Σ J e·e over pairs of unit vectors, so a positive J favours parallel spins. There are 6 couplings, out to 8.3 Å, which take in those of longer bonds. The fit misses the energies by 0.00 meV per spin, where those energies span 0.06 meV per spin. One of the orders lies 0.06 meV per spin below the calculated order.", "All of one atom's couplings add up to: Co −0.05 meV.", "Cooled in UppASD, the model ends in another collinear order, 0.06 meV per spin below this order. In that state the Co–Co pairs at 5.35 Å that are parallel in this order have a mean cosine of −1.00, and the Co–Co pairs at 8.30 Å that are parallel in this order have a mean cosine of −1.00.", "In a classical Monte Carlo (UppASD) the cooled state orders at 0.20 K, against 0.26 K in mean field. Since that state isn't the collinear order that was calculated, neither of its temperatures is given as a value.", "The remaining notes are on the crystal's structure and ground state.", "The crystal's relaxation began in space group P-31c with 18 atoms in the primitive cell, and didn't keep that symmetry.", "The magnetic order is undecided, since the lowest states are too close to rank with confidence."]}, "run_times": {"this_property": ["r²SCAN+U single point, 2 runs (18 atoms, 30 k-points, spin-polarised): 17 to 21 s each on 4 vCPUs (AMD EPYC).", "r²SCAN+U single point, 13 runs (36 atoms, spin-polarised): from 10 s to 23 s (both of those: 20 k-points) on 16 vCPUs (AMD EPYC), summing to 3.5 min.", "UppASD, classical Heisenberg Monte Carlo temperature scan with the model's ground state (2 spins and 14 couplings per cell, supercells of some thousands of spins): 20 s on 16 vCPUs (Intel Xeon).", "Together these used 64 vCPU-minutes."]}}